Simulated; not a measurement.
{"formula": "MnSb2F8", "space_group": "C2/m", "property": "magnetic ground state among collinear orders", "method": {"name": "r²SCAN+U+rVV10 (U = 1.7 eV on Mn)", "program": "dft", "known_error": "On oxides and halides with a U in our tests, it told rightly whether a magnet has a net moment or is an antiferromagnet in 158 of 184, missed measured ordered moments by 0.3 μB on average, and gave an order to 10 of 11 that really have none. Its competing phases and elements may have used any of our builds. Put on one zero, their energies agreed within 0.13 meV per atom in nine of ten, but about one magnetic run in fifty ended in another state."}, "notes": ["The moments are spins alone, and a site's is that within a sphere whose radius is about 0.4 of its atom's shortest bond.", "The values with spin–orbit coupling rest on a further run, with no atom moved and the spins started along c. All the others leave it out.", "In our tests on five chlorides and bromides, the gap in r²SCAN with a U was up to 1.5 eV too narrow. We have tested no fluoride, whose gap may be several eV too narrow."], "caution": "Some of these results are doubtful; see the notes after them.", "structure": {"cell": {"a": 9.373, "b": 7.026, "c": 5.111, "beta": 107.07}, "sites": [["Mn", "2a", 0, 0, 0], ["Sb", "4i", 0.3379, 0, 0.6839], ["F", "4i", 0.133, 0, 0.7199], ["F", "4i", 0.3907, 0, 0.0896], ["F", "8j", 0.1479, 0.2032, 0.2343]], "relaxed_in": "r²SCAN+U+rVV10 (U = 1.7 eV on Mn)", "starting_structure": "a calculated one from the Alexandria database"}, "values": {"magnetic_order": "antiferromagnetic", "kind_of_order_is_decided_in_this_method": true, "net_moment_μB_per_formula_unit": 0.0, "site_moments_μB": {"Mn": [4.26, -4.26]}, "with_spin_orbit": {"sizes_of_spin_moments_μB": {"Mn": 4.26}}, "without_it_on_the_same_k_points": {"sizes_of_spin_moments_μB": {"Mn": 4.26}}, "list_of_orders": [{"order": "the ground state's order (spins opposed in none of the Mn–Mn pairs at 5.11 Å and half at 5.86 Å)", "energy_meV_per_magnetic_atom": -0.6}, {"order": "spins opposed in all of the Mn–Mn pairs at 5.11 Å and half at 5.86 Å", "energy_meV_per_magnetic_atom": -0.5}, {"order": "spins opposed in all of the Mn–Mn pairs at 5.11 Å and none at 5.86 Å", "energy_meV_per_magnetic_atom": -0.3}, {"order": "spins opposed in none of the Mn–Mn pairs at 5.11 Å and all at 5.86 Å", "energy_meV_per_magnetic_atom": -0.2}, {"order": "parallel spins", "energy_meV_per_magnetic_atom": 0}]}, "ground_state": {"method": "r²SCAN+U+rVV10", "program": "dft", "energy_above_hull_meV_per_atom": 12}, "notes_on_the_results": {"notes": ["By their coarse meshes of k-points, the list's energies can be several meV off.", "The lowest orders that were compared lie within 1 meV per magnetic atom of each other, so in this method the crystal would order only below about 10 K, if at all, unless other pairs of spins couple more strongly.", "Spins are parallel out to 5.11 Å, and opposed in half of the Mn–Mn pairs at 5.86 Å and in half at 6.81 Å. The spins form alternating (110) layers, 5.5 Å apart.", "This is the lowest state found from six collinear starts. The list's distances and energies, per Mn, are from rougher runs with fewer k-points, on the structure relaxed from parallel spins. With the full k-points, and relaxed only where that promised a gain, this state lies 0.6 meV per Mn below parallel spins. Relaxing this order promised next to no gain, so its structure is the one to which the parallel start relaxed. The list leaves out further states, from +0.1 up."]}}